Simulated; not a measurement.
{"formula": "Ni2PdZn4", "space_group": "I4/mmm", "property": "relaxed structure and formation energy", "method": {"name": "r²SCAN", "program": "dft", "known_error": "On alloys and other crystals with few anions or none in our tests, it missed measured formation enthalpies by 0.05 eV per atom and volumes by 1.5% on average. Its competing phases and elements may have used any of our builds. Put on one zero, their energies agreed within 0.13 meV per atom in nine of ten, but about one magnetic run in fifty ended in another state."}, "notes": ["A learned potential took the relaxation's first steps, and DFT finished it. No distortion of lower symmetry was looked for, except any that an order of spins or orbitals brings, so the crystal may be unstable against one.", "The hull is built from a list of measured and predicted phases of these elements, in the same method. Most of those were relaxed by a learned potential and then loosely by DFT, which in a few left the potential's cell as it was.", "In our tests the cohesive energies of 22 transition metals missed by 0.4 eV per atom on average, and a compound carries its elements' errors in proportion.", "The states at the Fermi level are averaged over about 0.1 eV.", "The formation energy is relative to ferromagnetic fcc Ni, fcc Pd (ferromagnetic in r²SCAN, unlike the real metal; the moments lower that metal by about 10 meV per Pd atom) and hcp Zn.", "Our list of phases has no other structure of this formula, so none was compared."], "values": {"formation_energy_eV_per_atom": -0.263, "energy_above_hull_meV_per_atom": 75, "cohesive_energy_eV_per_atom": 3.02, "band_gap_eV": 0.0, "states_at_fermi_level_per_eV_per_atom": 0.35, "unenhanced_sommerfeld_coefficient_mJ_per_K2_per_mol_of_atoms": 0.83, "density_g_per_cm3": 8.37, "volume_Å3_per_atom": 13.75, "magnetic_order": "none", "dimensions_of_bonding": 3, "is_polar": false, "nearest_neighbours_Å": {"Ni–Zn": 2.5, "Pd–Zn": 2.5}, "neighbours": {"Ni": "8 Zn at 2.50 Å and 2 Ni at 2.73 Å", "Pd": "8 Zn at 2.50 Å [cube]", "Zn": "2 Pd at 2.50 Å, 4 Ni at 2.50 Å and 6 Zn (2 at 2.73 and 4 at 2.97 Å)"}, "shortest_distances_of_other_pairs_Å": {"Ni–Pd": 2.97}, "lowest_mixture_of_other_formulas": [{"formula": "NiZn", "space_group": "P4/mmm", "share_of_atoms": 0.571, "formation_energy_eV_per_atom": -0.254, "structure_is_from": "the Materials Project"}, {"formula": "PdZn3", "space_group": "I4/mmm", "share_of_atoms": 0.286, "formation_energy_eV_per_atom": -0.376, "structure_is_from": "the Materials Project"}, {"formula": "PdZn", "space_group": "P4/mmm", "share_of_atoms": 0.143, "formation_energy_eV_per_atom": -0.596, "structure_is_from": "the Materials Project"}], "energy_above_that_mixture_meV_per_atom": 75}, "structure": {"cell": {"a": 5.938, "c": 5.458}, "sites": [["Ni", "4c", 0, 0.5, 0], ["Pd", "2a", 0, 0, 0], ["Zn", "8f", 0.25, 0.25, 0.25]], "relaxed_in": "r²SCAN", "before_relaxation": {"source": "a calculated one from the Alexandria database", "space_group": "I4/mmm", "cell": {"a": 6.013, "c": 5.583}, "sites": [["Ni", "4c", 0, 0.5, 0], ["Pd", "2a", 0, 0, 0], ["Zn", "8f", 0.25, 0.25, 0.25]]}}, "notes_on_the_results": {"notes": ["No lower state came from starting with parallel or opposed spins."]}, "run_times": {"relaxation_and_ground_state": ["The learned potential PET-OMat, first guess at the structure, which DFT may not use (7 atoms): 12 s on 4 vCPUs (AMD EPYC).", "r²SCAN single point, 11 runs: from 7 s (7 atoms, 7×7×7 k-mesh, spin-polarised, light settings) to 30 s (14 atoms, 180 k-points, spin-polarised, light settings) on 4 vCPUs, summing to 2.8 min.", "r²SCAN single point (14 atoms, 180 k-points, spin-polarised, light settings): 27 s on 16 vCPUs (Intel Xeon).", "r²SCAN relaxation (7 atoms, 8×8×8 k-mesh, 6 steps): 18 s on 4 vCPUs (AMD EPYC).", "r²SCAN single point with band energies (7 atoms, 8×8×8 k-mesh, bands at 216 k-points): 21 s on 4 vCPUs (AMD EPYC).", "Together these used 22 vCPU-minutes."]}}